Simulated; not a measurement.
{"formula": "Ca5PbS6", "space_group": "C2/m", "property": "refractive index and optical absorption", "method": {"name": "r²SCAN by independent particles, moved to HSE06's gap, without excitons, local fields, phonons or spin–orbit coupling", "program": "dft", "known_error": "In our tests on 54 crystals with direct gaps over 1.2 eV, it missed the refractive index measured below the gap by 3% on average, while Abbe numbers were about a quarter too high, and absorption near the edge was often only half the measured."}, "notes": ["If p, d or f levels of Pb form a band edge, spin–orbit coupling mixes them, which can brighten a weak or forbidden transition, though not one that parity forbids, and can shrink the spread between polarisations.", "The onsets share the error of HSE06's gap. In our tests on 150 semiconductors to which it gave 1 to 4 eV, HSE06 missed the measured gap by 0.3 eV on average, and was up to about 1 eV too narrow in ionic ones.", "Coordinates of k are in the reciprocal axes of the conventional cell.", "The remaining notes are on the crystal's structure and ground state.", "The gap in r²SCAN is typically 20 to 30% too narrow, by our tests."], "caution": "Some of these results are doubtful; see the notes after them.", "structure": {"cell": {"a": 7.047, "b": 12.205, "c": 7.042, "beta": 109.5}, "sites": [["Ca", "2a", 0, 0, 0], ["Ca", "4g", 0, 0.3353, 0], ["Ca", "4h", 0, 0.1673, 0.5], ["Pb", "2d", 0, 0.5, 0.5], ["S", "4i", 0.2429, 0, 0.7557], ["S", "8j", 0.2437, 0.1712, 0.2453]], "relaxed_in": "r²SCAN", "starting_structure": "a calculated one from the Alexandria database"}, "values": {"refractive_index_at_long_wavelengths": 2.29, "electronic_permittivity": 5.24, "refractive_index_at_589_nm": 2.4, "birefringence_at_long_wavelengths": 0.003, "birefringence_at_589_nm": 0.004, "abbe_number": 17, "onset_of_direct_absorption_at_1_per_μm_eV": 3.88, "onset_above_band_gap_eV": 0.54, "onset_of_direct_absorption_at_10_per_μm_eV": 4.47, "direct_absorption_at_589_nm_per_μm": 0, "efficiency_of_an_ideal_solar_cell_0.5_μm_thick_by_direct_absorption_percent": 0.2}, "ground_state": {"method": "r²SCAN", "program": "dft", "energy_above_hull_meV_per_atom": 13, "magnetic_order": "none"}, "notes_on_the_results": {"notes": ["Every transition is moved up by 0.54 eV, which makes the least direct gap 3.66 eV, as in HSE06. The band gap in HSE06 is 3.34 eV, and without phonons nothing is absorbed between the two.", "The transition across r²SCAN's least direct gap, at the zone-boundary point k = (0, 1, 0), is forbidden or nearly so: its Kane energy 2|p|²/m is under 0.01 eV. The first transition at that point whose mean Kane energy is 1 eV or more lies 0.99 eV higher.", "Some polarisation reaches 1 per μm at 3.85 eV, and at 4.00 eV all of them do, a spread of 0.16 eV. The first polarisation lies along b and the last nearly perpendicular to the ab plane, 90° apart.", "Up to 11 eV, the mean ε₂, smoothed by 0.1 eV, has a peak of 13 at 5.3 eV.", "Spin–orbit coupling, which is left out, narrows the least direct gap by 0.09 eV, and may move the onsets by as much."]}, "run_times": {"this_property": ["HSE06 single point with band energies (12 atoms, 36 k-points, bands at 4 k-points): 17 s on 16 vCPUs (Intel Xeon).", "r²SCAN single point with independent-particle optics (12 atoms, 4×4×4 k-mesh, 128 bands, k·p interpolation between the k-points): 1.7 min on 4 vCPUs (Intel Xeon).", "r²SCAN single point with independent-particle optics (12 atoms, 4×4×4 k-mesh, 1 k-point for the optics, 49 empty bands): 29 s on 4 vCPUs (Intel Xeon).", "Together these used 13 vCPU-minutes."]}}